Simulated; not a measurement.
{"material": "amorphous SiO₂/largely crystalline HfO₂ with an oxide layer of 75% V and 25% Lu", "family": "dipole layers between amorphous silica and largely crystalline hafnia", "design": {"dopant": "Lu", "codopant": "V", "share": 75}, "added_cations_1e14_per_cm2": {"Lu": 1.81, "V": 5.44}, "method": "Learned potentials made this structure. NEP89 quenched the two films, and PET-MAD relaxed them, and then, with every mass set to 25 u, melted the middle of the stack at 5000 K, held it at 3200 K for 4.5 ps, cooled it to 1400 K in 9 ps and then to 100 K, and relaxed it. r²SCAN at 500 eV (PAW, Γ point, dipole correction) then relaxed it for up to 12 steps, towards 0.12 eV/Å. Atoms tagged 0 stayed where the potentials put them, and those tagged 2 moved as one body. The undoped stacks' and crystalline oxides' values were calculated beforehand in the DFT code, with the same PAW files. A threshold shift is the vacuum step of a blank, which is the same stack with a layer of HfO₂, less this stack's.", "check_against_measurements": "This method missed its check: for six elements, differences between mean shifts were 0.32 V off, where 0.25 was allowed and predicting no change gives 0.44. That supports a large change's direction, and not its size. The other quantities are unchecked. No measured shift was compared for Lu. No measured shift was compared for V.", "limits": "There is no silicon channel, gate metal or fixed charge, and the layer was put at the interface by hand. The potentials have no explicit long-range electrostatics. PET-MAD's energies favour large dipoles more than r²SCAN's do, so it probably exaggerates differences between layers. The slab's free faces can set its gap. The melt's height is fixed by an assumed volume for each oxide, which the added thickness mostly repeats.", "note": "This is one small glass. Its step scatters from glass to glass by 0.6 to 1.2 V, depending on the layer, so only the mean of many is a prediction. A state's shares are as the DFT code divides it among the atoms, and another division would give other shares.", "zero_of_the_shifts": "The blank only adds HfO₂ to HfO₂, which should shift nothing, yet its vacuum step lies 0.26 ± 0.05 V from that of the stack with no layer, for an unknown cause. So the zero of these shifts is unsure by about that much, and those from the blank were mostly more negative than the measured ones. This layer's mean shift is negative from the blank and positive from the stack with no layer, so the calculation doesn't show which way it moves a threshold.", "threshold_shift_of_all_cells_V": {"mean": -0.112, "standard_error": 0.066, "cells": 127, "mean_from_the_stack_with_no_layer": 0.15}, "r2SCAN": {"vacuum_step_hafnia_less_silica_eV": -1.935, "slab_gap_eV": 2.303, "highest_filled_state_shares": {"Si": 0.0, "O": 0.95, "Hf": 0.05, "Lu": 0.0, "V": 0.0}, "lowest_empty_state_shares": {"Si": 0.01, "O": 0.24, "Hf": 0.0, "Lu": 0.0, "V": 0.75}, "threshold_shift_V": 0.094, "largest_force_left_eV_per_angstrom": 0.095, "dopants": {"Lu": {"effective_coordination_number": 4.7, "oxygen_bond_angstrom": 2.157, "share_of_its_oxygens_on_Si": 0.5, "share_of_its_oxygens_on_Hf": 0.0}, "V": {"effective_coordination_number": 3.87, "oxygen_bond_angstrom": 1.722, "share_of_its_oxygens_on_Si": 0.2, "share_of_its_oxygens_on_Hf": 0.35}}, "Si_O_Si_bridges": 44, "oxygens_on_one_Si": 8, "O_O_bonds": 0}, "structure_from_the_learned_potentials": {"cell_angstrom": [10.5, 10.5, 30.0], "elements": "Si O O O O Si Si O O O Si O Si O O Si Si O Si Si O O O O O O O Si O O Si O O O O O O O Si O Si Si O O Si O Si O O O O Si O O O O Si O O O Si O O Si O O Si O O Si Si Si O O O O Hf O O Hf Hf O O O O O Hf O O O O O Hf O O O Hf O O O O O O Hf O O Hf Hf Hf O O O O O Hf O O Hf Hf Hf O O Hf O O Hf O O O O Hf Hf O O Hf O Hf O Hf Hf O Hf Hf O Lu O V O O O O O V V O O Lu O V O O V O O O O O O V O", "tags": "11111010010010001101010101001101001111001001101010010010000111100101101111211121121112111212112221221111212212122111111222222121212211222212222211111111111111111111111111", "positions_angstrom": [[5.666, 5.209, 13.359], [8.794, 8.091, 13.324], [3.975, 7.968, 12.144], [8.251, 10.456, 12.32], [0.692, 4.164, 17.139], [1.683, 9.349, 6.043], [9.134, 6.96, 9.764], [3.358, 4.165, 8.639], [4.925, 0.256, 5.801], [8.407, 8.186, 10.616], [9.61, 0.079, 6.228], [5.833, 0.377, 8.268], [3.29, 1.332, 11.465], [0.012, 7.313, 8.92], [5.95, 8.423, 5.472], [5.747, 9.278, 8.538], [8.907, 2.206, 10.051], [9.255, 4.313, 15.167], [7.364, 8.308, 6.316], [4.921, 2.297, 13.688], [2.105, 6.207, 7.887], [0.415, 4.317, 12.474], [8.967, 1.576, 6.05], [1.71, 1.145, 11.788], [4.511, 8.769, 7.592], [5.435, 8.875, 10.032], [7.072, 8.589, 7.899], [4.584, 9.181, 5.998], [9.885, 0.962, 10.424], [4.17, 10.472, 11.67], [1.116, 0.447, 8.348], [3.748, 2.4, 12.591], [8.209, 4.13, 6.74], [3.106, 8.949, 5.32], [0.233, 6.426, 14.087], [8.219, 2.091, 14.043], [7.832, 2.27, 11.282], [6.065, 1.377, 13.014], [8.014, 2.541, 6.972], [8.266, 6.064, 8.64], [8.02, 8.846, 12.118], [0.682, 6.831, 7.515], [0.907, 7.991, 6.437], [0.402, 9.369, 11.975], [5.002, 9.091, 11.569], [1.533, 2.036, 8.333], [7.641, 1.414, 12.664], [8.243, 2.182, 8.544], [1.447, 4.968, 10.13], [2.145, 10.183, 7.355], [6.48, 2.259, 6.564], [0.649, 0.138, 11.063], [10.131, 0.107, 7.785], [10.202, 5.732, 6.859], [5.394, 3.783, 14.083], [7.892, 6.78, 6.146], [8.597, 5.654, 7.09], [3.987, 2.076, 7.373], [8.492, 9.428, 5.908], [9.619, 5.978, 10.965], [1.231, 5.282, 13.513], [3.535, 6.476, 10.121], [9.813, 3.529, 10.122], [5.31, 1.259, 7.005], [0.48, 10.253, 5.349], [3.543, 1.921, 9.985], [3.064, 2.584, 8.572], [1.426, 10.18, 9.72], [6.39, 8.789, 12.351], [2.675, 5.5, 9.206], [3.645, 6.436, 11.736], [0.084, 4.676, 10.925], [7.473, 3.309, 16.879], [4.415, 1.579, 15.065], [2.023, 9.348, 22.866], [0.292, 0.213, 20.993], [7.117, 9.607, 19.339], [9.76, 1.841, 16.312], [9.021, 9.348, 22.864], [3.748, 9.552, 19.354], [1.977, 6.952, 20.476], [3.773, 9.021, 24.679], [5.418, 8.336, 19.034], [5.481, 3.334, 19.032], [2.052, 0.345, 19.127], [2.019, 1.375, 22.664], [0.275, 4.179, 19.299], [0.242, 5.48, 21.02], [3.758, 8.012, 20.815], [5.522, 4.096, 22.865], [7.341, 2.754, 20.587], [9.023, 4.099, 22.868], [5.548, 6.876, 20.54], [5.536, 0.391, 19.085], [3.772, 1.328, 24.619], [0.271, 6.581, 24.629], [3.774, 10.46, 23.148], [6.227, 5.937, 18.622], [7.272, 6.579, 24.624], [2.023, 4.099, 22.863], [0.013, 7.95, 20.301], [7.245, 0.276, 21.05], [3.784, 0.242, 21.019], [5.527, 1.776, 20.556], [0.275, 3.77, 24.678], [7.429, 8.018, 20.559], [5.522, 7.875, 24.255], [0.271, 10.462, 23.149], [7.428, 4.025, 18.933], [7.271, 3.77, 24.68], [0.243, 2.762, 20.844], [0.271, 9.023, 24.678], [9.02, 1.376, 22.668], [3.745, 2.783, 20.787], [3.607, 4.142, 19.209], [7.208, 6.414, 16.102], [1.989, 5.528, 19.126], [9.049, 1.568, 20.525], [8.954, 6.639, 20.596], [9.021, 7.876, 24.255], [9.023, 6.627, 22.67], [3.774, 6.579, 24.627], [5.522, 2.624, 24.254], [5.52, 1.374, 22.668], [0.272, 1.329, 24.621], [2.006, 1.668, 20.616], [7.27, 9.021, 24.679], [2.087, 8.361, 18.981], [5.52, 6.622, 22.671], [7.554, 8.429, 17.646], [9.022, 2.624, 24.254], [2.021, 7.876, 24.258], [8.98, 10.486, 19.134], [7.204, 5.459, 20.986], [0.272, 5.214, 23.155], [5.523, 9.346, 22.862], [3.773, 5.213, 23.153], [7.273, 1.328, 24.625], [0.434, 9.632, 19.212], [7.273, 5.211, 23.153], [2.021, 6.627, 22.674], [2.022, 2.624, 24.25], [7.273, 10.462, 23.151], [3.772, 3.77, 24.678], [0.546, 8.594, 13.83], [1.93, 4.377, 14.666], [0.372, 0.498, 15.912], [9.167, 2.89, 18.924], [1.895, 10.168, 14.922], [4.408, 9.438, 14.724], [7.209, 5.418, 13.122], [3.992, 5.483, 20.783], [3.432, 0.21, 15.589], [8.556, 2.903, 15.614], [2.549, 7.548, 14.997], [3.384, 4.066, 17.069], [8.563, 6.233, 14.372], [1.97, 2.987, 19.053], [6.427, 7.174, 17.349], [5.013, 6.43, 14.269], [1.888, 1.81, 16.078], [4.157, 7.726, 15.054], [9.038, 5.443, 18.984], [0.298, 9.904, 17.176], [9.965, 10.249, 14.753], [4.8, 5.34, 11.997], [3.65, 10.226, 17.133], [2.328, 6.072, 12.59], [1.979, 3.596, 16.27], [4.793, 7.528, 16.67]]}, "structure_after_r2SCAN": {"cell_angstrom": [10.5, 10.5, 30.0], "elements": "Si O O O O Si Si O O O Si O Si O O Si Si O Si Si O O O O O O O Si O O Si O O O O O O O Si O Si Si O O Si O Si O O O O Si O O O O Si O O O Si O O Si O O Si O O Si Si Si O O O O Hf O O Hf Hf O O O O O Hf O O O O O Hf O O O Hf O O O O O O Hf O O Hf Hf Hf O O O O O Hf O O Hf Hf Hf O O Hf O O Hf O O O O Hf Hf O O Hf O Hf O Hf Hf O Hf Hf O Lu O V O O O O O V V O O Lu O V O O V O O O O O O V O", "tags": "11111010010010001101010101001101001111001001101010010010000111100101101111211121121112111212112221221111212212122111111222222121212211222212222211111111111111111111111111", "positions_angstrom": [[5.848, 5.15, 13.219], [8.887, 8.051, 13.282], [4.074, 7.918, 12.149], [8.348, 10.425, 12.274], [0.938, 4.067, 17.025], [1.683, 9.349, 6.043], [9.142, 6.944, 9.755], [3.358, 4.165, 8.639], [4.925, 0.256, 5.801], [8.427, 8.173, 10.596], [9.61, 0.079, 6.228], [5.833, 0.377, 8.268], [3.323, 1.304, 11.458], [0.012, 7.313, 8.92], [5.95, 8.423, 5.472], [5.747, 9.278, 8.538], [8.952, 2.207, 10.019], [9.484, 4.235, 15.043], [7.364, 8.308, 6.316], [5.038, 2.268, 13.624], [2.105, 6.207, 7.887], [0.465, 4.299, 12.452], [8.967, 1.576, 6.05], [1.747, 1.112, 11.805], [4.511, 8.769, 7.592], [5.475, 8.864, 10.036], [7.072, 8.589, 7.899], [4.584, 9.181, 5.998], [9.952, 0.977, 10.388], [4.191, 10.436, 11.672], [1.116, 0.447, 8.348], [3.813, 2.356, 12.586], [8.209, 4.13, 6.74], [3.106, 8.949, 5.32], [0.418, 6.388, 14.051], [8.347, 2.02, 13.997], [7.899, 2.255, 11.26], [6.159, 1.333, 12.944], [8.014, 2.541, 6.972], [8.266, 6.064, 8.64], [8.089, 8.823, 12.097], [0.682, 6.831, 7.515], [0.907, 7.991, 6.437], [0.434, 9.329, 11.901], [5.065, 9.08, 11.575], [1.533, 2.036, 8.333], [7.735, 1.376, 12.621], [8.243, 2.182, 8.544], [1.462, 4.988, 10.137], [2.145, 10.183, 7.355], [6.48, 2.259, 6.564], [0.694, 0.129, 11.037], [10.131, 0.107, 7.785], [10.202, 5.732, 6.859], [5.514, 3.758, 13.981], [7.892, 6.78, 6.146], [8.597, 5.654, 7.09], [3.987, 2.076, 7.373], [8.492, 9.428, 5.908], [9.638, 5.973, 10.966], [1.373, 5.216, 13.458], [3.577, 6.475, 10.082], [9.844, 3.539, 10.085], [5.31, 1.259, 7.005], [0.48, 10.253, 5.349], [3.549, 1.916, 9.986], [3.064, 2.584, 8.572], [1.48, 10.178, 9.704], [6.461, 8.793, 12.351], [2.675, 5.5, 9.206], [3.768, 6.396, 11.68], [0.1, 4.673, 10.911], [7.727, 3.249, 16.791], [4.612, 1.541, 15.022], [2.339, 9.296, 22.718], [0.6, 0.145, 20.848], [7.428, 9.551, 19.178], [10.014, 1.782, 16.193], [9.337, 9.296, 22.716], [4.054, 9.478, 19.208], [2.292, 6.877, 20.318], [4.089, 8.97, 24.531], [5.733, 8.269, 18.899], [5.78, 3.258, 18.894], [2.35, 0.27, 18.985], [2.334, 1.324, 22.516], [0.573, 4.108, 19.171], [0.556, 5.42, 20.873], [4.065, 7.952, 20.672], [5.838, 4.045, 22.717], [7.64, 2.688, 20.458], [9.339, 4.048, 22.72], [5.862, 6.817, 20.396], [5.843, 0.325, 18.924], [4.087, 1.277, 24.471], [0.587, 6.529, 24.481], [4.089, 10.409, 23.0], [6.514, 5.871, 18.497], [7.588, 6.528, 24.476], [2.339, 4.048, 22.715], [0.32, 7.879, 20.142], [7.547, 0.211, 20.896], [4.102, 0.186, 20.869], [5.825, 1.707, 20.402], [0.59, 3.718, 24.53], [7.753, 7.956, 20.393], [5.838, 7.824, 24.107], [0.587, 10.411, 23.001], [7.723, 3.97, 18.827], [7.586, 3.718, 24.532], [0.547, 2.696, 20.711], [0.587, 8.972, 24.53], [9.336, 1.324, 22.52], [4.044, 2.725, 20.644], [3.909, 4.065, 19.062], [7.461, 6.308, 15.971], [2.298, 5.459, 18.97], [9.351, 1.5, 20.38], [9.269, 6.581, 20.453], [9.337, 7.824, 24.107], [9.339, 6.576, 22.522], [4.089, 6.528, 24.479], [5.837, 2.573, 24.106], [5.835, 1.323, 22.52], [0.587, 1.278, 24.473], [2.31, 1.599, 20.467], [7.586, 8.969, 24.531], [2.397, 8.287, 18.836], [5.836, 6.571, 22.523], [7.847, 8.357, 17.49], [9.338, 2.573, 24.106], [2.337, 7.825, 24.11], [9.29, 10.423, 18.991], [7.52, 5.4, 20.845], [0.588, 5.163, 23.007], [5.839, 9.295, 22.714], [4.089, 5.162, 23.005], [7.588, 1.277, 24.477], [0.741, 9.56, 19.068], [7.588, 5.16, 23.005], [2.336, 6.576, 22.526], [2.338, 2.573, 24.102], [7.589, 10.411, 23.003], [4.088, 3.719, 24.53], [0.691, 8.546, 13.739], [2.104, 4.28, 14.56], [0.603, 0.418, 15.778], [9.463, 2.83, 18.798], [2.09, 10.066, 14.8], [4.588, 9.407, 14.578], [7.399, 5.26, 12.947], [4.298, 5.428, 20.624], [3.631, 0.152, 15.481], [8.79, 2.833, 15.526], [2.823, 7.431, 14.961], [3.636, 3.97, 16.919], [8.734, 6.118, 14.204], [2.269, 2.917, 18.915], [6.712, 7.109, 17.214], [5.318, 6.411, 14.144], [2.117, 1.704, 15.945], [4.415, 7.683, 14.929], [9.339, 5.385, 18.843], [0.548, 9.814, 17.036], [10.151, 10.226, 14.62], [4.952, 5.322, 11.882], [3.888, 10.146, 17.009], [2.473, 5.986, 12.54], [2.218, 3.496, 16.15], [5.104, 7.532, 16.534]]}, "run_times": ["melt and quench of 2 cells with the learned potential PET-MAD, 64 runs (170 atoms): 2,165 to 5,495 s each on 4 vCPUs (AMD EPYC, Intel Xeon).", "r²SCAN relaxation, 128 runs (170 atoms): 115 to 897 s each on 16 vCPUs (AMD EPYC, Intel Xeon).", "HSE06 single point, 4 runs (170 atoms): 672 to 1,406 s each on 16 vCPUs (AMD EPYC, Intel Xeon)."]}